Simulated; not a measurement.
{"material": "CoSi₂ on 4H-SiC(0001)", "family": "contacts to silicon carbide", "design": {"semiconductor": "4H-SiC", "face": "(0001)", "contact": "CoSi2"}, "name": "CoSi₂ on 4H-SiC(0001)", "semiconductor": "4H-SiC", "semiconductor_face": "(0001)", "contact": "CoSi2", "contact_structure": "fluorite type", "contact_space_group": "Fm-3m", "spin": "none, so any magnetic order is left out", "terminating_element": null, "segregated_element": null, "method": "Periodic cells of alternating semiconductor and contact, each with two interfaces and its own orientation of the contact, which takes the strain. The learned potential PET-MAD chose each cell's endings and arrangement. Our DFT code then relaxed all but the semiconductor's middle in r²SCAN (PAW, 480 eV). A barrier joins r²SCAN's Fermi level to the bulk's HSE06 band edges through the electrostatic potential in that middle, with spin–orbit coupling in the valence edge. It is the named face's, and the interface energy is the mean of that face's and the opposite one's. The interface energy is against the bulk semiconductor and the strained contact, whose strain energy is the learned potential's, at the chemical potentials given, and against the pure element for any added atoms. A relaxation has settled once its forces are under 0.12 eV/Å and the next step promises under 0.03 eV, or once they are under 0.35 eV/Å and two steps have gained under 0.03 eV.", "check_against_measurements": {"summary": "This method failed its comparison with measurements on such contacts. Against 8 published barriers of cleanly laid or reacted contacts on bare 6H-SiC, it was 0.39 eV off (root mean square), and 0.18 eV too high on average. Seven more, on oxygen-covered 3C-SiC, were 0.71 eV too low. Over all 15, the difference between two contacts was 0.51 eV off, which is worse than the 0.41 eV of predicting none, and had the right sign in only 12 of 23 pairs that differ by 0.2 eV or more. Most compounds, and interface energies, are unchecked. The calculated gaps are 0.11 to 0.14 eV under the measured ones in Hara's thesis (Kyoto University). So these values are this method's, and aren't known to be a real contact's.", "properties": {}}, "notes": ["with one cell, the barrier is that of the arrangement found, and another search could give a different one", "on this polar face the barrier is rough, as the potential's slope in the semiconductor's middle is followed in a straight line to the face", "every interface is clean and at 0 K; the search lets the outer 3 to 4 Å of each crystal mix, which for a reactive metal can take up most or all of the contact, as that may be only 11 Å thick", "the search is short and can miss the lowest arrangement, and the barriers have no image lowering or band bending", "the k-mesh is shifted to leave out the zone's centre, so states at a band's very edge aren't sampled; a negative barrier means that the Fermi level lies in the band, and its size is rough", "VASP supplied the band edges' small steps from the k-mesh to the true extrema, and the spin–orbit shift", "the search could add or remove outer atoms, so the element that meets the contact needn't be the one that usually ends this face"], "electron_barrier_eV": 0.61, "hole_barrier_eV": 2.53, "hse06_band_gap_eV": 3.14, "interface_energy_J_per_m2": 1.98, "values_are": "means over the cells", "cells_without_a_result": 0, "barrier_standard_error_eV": 0.27, "barrier_standard_error_is": "from the 0.27 eV by which such a contact's cells usually scatter", "chemical_potentials_against_the_elements_eV": {"Si": -0.31, "C": -0.4, "Co": -0.62}, "cells": [{"contact_face": "(100)", "contact_strains_percent": [0.2, -3.5], "area_angstrom2": 41.0, "formula": "C40Co19Si75", "electron_barrier_eV": 0.61, "hole_barrier_eV": 2.53, "interface_energy_J_per_m2": 1.98, "rough_electron_barrier_at_the_opposite_face_eV": 1.57, "k_mesh": [6, 4, 1], "largest_force_eV_per_angstrom": 0.076, "relaxation_settled": true, "thickest_mixed_layer_angstrom": 0.0, "contact_atoms": 49, "contact_atoms_over_3.6_angstrom_from_the_semiconductors": 30, "structure_from_the_learned_potential": {"lattice_angstrom": [[0.0, 5.327, 0.0], [-7.689, -2.664, 0.0], [3.466, 2.397, 36.506]], "species": ["Co", "Co", "Co", "Si", "Si", "Si", "Si", "Si", "Si", "Co", "Co", "Co", "Co", "Si", "Si", "Si", "Si", "Si", "C", "C", "C", "C", "C", "Si", "Si", "Si", "Si", "Si", "C", "C", "C", "C", "C", "Si", "Si", "Si", "Si", "Si", "C", "C", "C", "C", "C", "Si", "Si", "Si", "Si", "Si", "C", "C", "C", "C", "C", "Si", "Si", "Si", "Si", "Si", "C", "C", "C", "C", "C", "Si", "Si", "Si", "Si", "Si", "C", "C", "C", "C", "C", "Si", "Si", "Si", "Si", "Si", "C", "C", "C", "C", "C", "Si", "Si", "Si", "Si", "Si", "C", "C", "C", "C", "C", "Si", "Si", "Si", "Si", "Si", "Co", "Co", "Co", "Si", "Si", "Si", "Si", "Si", "Si", "Co", "Co", "Co", "Si", "Si", "Si", "Si", "Si", "Si", "Co", "Co", "Co", "Si", "Si", "Si", "Si", "Si", "Si", "Co", "Co", "Co", "Si", "Si", "Si", "Si", "Si", "Si"], "cartesian_positions_angstrom": [[-1.444, 0.368, -13.852], [-3.939, 3.03, -13.843], [-6.513, 0.366, -13.769], [-0.187, 1.657, -12.549], [-5.178, -1.011, -12.52], [-5.189, 1.738, -12.514], [-0.166, 4.416, -12.503], [-2.684, 4.373, -12.456], [-2.675, 1.725, -12.452], [-6.506, 0.323, -11.153], [-6.531, -2.259, -11.116], [-1.384, 3.064, -11.083], [-3.949, 0.383, -11.002], [-1.818, -0.535, -9.782], [-2.79, 1.824, -9.758], [-4.983, -1.083, -9.755], [-0.214, 1.649, -9.753], [-5.53, 1.707, -9.705], [-1.582, 4.482, -7.891], [-6.083, 1.752, -7.881], [-4.667, -0.914, -7.875], [-0.013, 1.761, -7.871], [-3.038, 1.794, -7.849], [-7.689, 0.896, -7.328], [-3.092, 3.56, -7.254], [-6.17, -1.8, -7.228], [-4.581, 0.866, -7.229], [-1.536, 0.898, -7.203], [-1.536, 0.89, -5.326], [-6.158, -1.781, -5.342], [-7.69, 0.894, -5.395], [-3.079, 3.554, -5.356], [-4.603, 0.88, -5.343], [-7.689, -0.879, -4.726], [-4.614, -0.894, -4.719], [-6.155, 1.77, -4.731], [-1.535, 4.438, -4.729], [-3.073, 1.778, -4.717], [-7.69, -0.888, -2.836], [-4.614, -0.888, -2.836], [-6.152, 1.776, -2.836], [-1.538, 4.44, -2.836], [-3.076, 1.776, -2.836], [-6.152, 0.0, -2.205], [-3.076, 0.0, -2.205], [-4.614, 2.664, -2.205], [0.0, 0.0, -2.205], [-1.538, 2.664, -2.205], [-6.152, 0.0, -0.312], [-3.076, 0.0, -0.312], [-4.614, 2.664, -0.312], [0.0, 0.0, -0.312], [-1.538, 2.664, -0.312], [-7.69, -0.888, 0.312], [-4.614, -0.888, 0.312], [-6.152, 1.776, 0.312], [-1.538, 4.44, 0.312], [-3.076, 1.776, 0.312], [-7.69, -0.888, 2.199], [-4.614, -0.888, 2.199], [-6.152, 1.776, 2.199], [-1.538, 4.44, 2.199], [-3.076, 1.776, 2.199], [-1.538, 0.888, 2.83], [-6.152, -1.776, 2.83], [-7.69, 0.888, 2.83], [-3.076, 3.552, 2.83], [-4.614, 0.888, 2.83], [-1.536, 0.89, 4.735], [-6.152, -1.776, 4.735], [-7.688, 0.887, 4.734], [-3.076, 3.556, 4.733], [-4.615, 0.89, 4.735], [-7.686, -0.887, 5.349], [-4.617, -0.887, 5.342], [-6.154, 1.776, 5.349], [-1.535, 4.441, 5.341], [-3.076, 1.78, 5.338], [-3.075, 1.779, 7.241], [-1.533, 4.441, 7.245], [-4.616, -0.887, 7.246], [-6.157, 1.777, 7.26], [-7.682, -0.887, 7.26], [-3.074, 0.002, 7.827], [-1.534, 2.661, 7.859], [-4.616, 2.661, 7.86], [-7.693, 2.668, 7.879], [-6.147, 0.005, 7.879], [-3.077, -0.028, 9.723], [-1.541, 2.642, 9.78], [-4.615, 2.642, 9.781], [-7.686, 2.65, 9.789], [-6.162, -0.013, 9.79], [-4.586, -0.936, 10.327], [-1.568, 4.39, 10.329], [-3.078, 1.762, 10.365], [-7.688, -0.88, 10.424], [-6.158, 1.785, 10.427], [-3.071, 0.136, 11.862], [-0.456, 0.135, 11.904], [-5.682, 0.134, 11.909], [-1.739, 4.02, 13.179], [-4.4, -1.298, 13.191], [-1.728, 1.486, 13.216], [-4.41, 1.481, 13.221], [-6.904, -1.201, 13.263], [-6.924, 1.465, 13.265], [-3.064, 0.092, 14.416], [-5.608, 2.771, 14.581], [-0.524, 2.772, 14.583], [-4.33, -1.204, 15.907], [-1.799, 1.406, 15.9], [-6.907, 1.441, 15.93], [-1.798, 4.124, 15.908], [-6.911, -1.223, 15.93], [-4.329, 1.406, 15.9], [-5.62, 0.106, 17.248], [-3.065, 2.76, 17.231], [-0.509, 0.105, 17.251], [-4.339, 1.435, 18.613], [-1.788, 4.098, 18.61], [-6.906, -1.227, 18.615], [-1.79, 1.433, 18.614], [-6.908, 1.437, 18.617], [-4.34, -1.23, 18.609], [-5.612, 2.768, 19.969], [-3.068, 0.097, 19.987], [-0.516, 2.765, 19.963], [-4.34, -1.239, 21.338], [-1.784, 1.439, 21.32], [-6.91, 1.436, 21.288], [-1.787, 4.089, 21.326], [-6.911, -1.23, 21.292], [-4.34, 1.442, 21.328]]}, "structure_relaxed_in_r2scan": {"lattice_angstrom": [[0.0, 5.327, 0.0], [-7.689, -2.664, 0.0], [3.508, 2.404, 36.526]], "species": ["Co", "Co", "Co", "Si", "Si", "Si", "Si", "Si", "Si", "Co", "Co", "Co", "Co", "Si", "Si", "Si", "Si", "Si", "C", "C", "C", "C", "C", "Si", "Si", "Si", "Si", "Si", "C", "C", "C", "C", "C", "Si", "Si", "Si", "Si", "Si", "C", "C", "C", "C", "C", "Si", "Si", "Si", "Si", "Si", "C", "C", "C", "C", "C", "Si", "Si", "Si", "Si", "Si", "C", "C", "C", "C", "C", "Si", "Si", "Si", "Si", "Si", "C", "C", "C", "C", "C", "Si", "Si", "Si", "Si", "Si", "C", "C", "C", "C", "C", "Si", "Si", "Si", "Si", "Si", "C", "C", "C", "C", "C", "Si", "Si", "Si", "Si", "Si", "Co", "Co", "Co", "Si", "Si", "Si", "Si", "Si", "Si", "Co", "Co", "Co", "Si", "Si", "Si", "Si", "Si", "Si", "Co", "Co", "Co", "Si", "Si", "Si", "Si", "Si", "Si", "Co", "Co", "Co", "Si", "Si", "Si", "Si", "Si", "Si"], "cartesian_positions_angstrom": [[-1.479, 0.368, -13.862], [-3.999, 3.032, -13.839], [-6.566, 0.367, -13.756], [-0.233, 1.66, -12.535], [-5.216, -0.995, -12.514], [-5.243, 1.737, -12.506], [-0.214, 4.417, -12.51], [-2.729, 4.375, -12.473], [-2.714, 1.73, -12.465], [-6.533, 0.302, -11.157], [-6.569, -2.253, -11.08], [-1.429, 3.08, -11.094], [-3.986, 0.409, -11.008], [-1.691, -0.504, -9.777], [-2.758, 1.748, -9.759], [-5.048, -1.033, -9.774], [-0.25, 1.675, -9.741], [-5.565, 1.693, -9.707], [-1.554, 4.482, -7.885], [-6.08, 1.751, -7.873], [-4.663, -0.914, -7.89], [-0.012, 1.763, -7.855], [-3.035, 1.786, -7.85], [-7.68, 0.89, -7.314], [-3.08, 3.556, -7.275], [-6.163, -1.798, -7.231], [-4.576, 0.866, -7.232], [-1.531, 0.9, -7.192], [-1.533, 0.891, -5.315], [-6.155, -1.782, -5.339], [-7.687, 0.895, -5.381], [-3.079, 3.557, -5.36], [-4.6, 0.878, -5.339], [-7.686, -0.88, -4.728], [-4.611, -0.894, -4.726], [-6.151, 1.77, -4.734], [-1.535, 4.438, -4.733], [-3.072, 1.78, -4.724], [-7.69, -0.888, -2.836], [-4.614, -0.888, -2.836], [-6.152, 1.776, -2.836], [-1.538, 4.44, -2.836], [-3.076, 1.776, -2.836], [-6.152, 0.0, -2.205], [-3.076, 0.0, -2.205], [-4.614, 2.664, -2.205], [0.0, 0.0, -2.205], [-1.538, 2.664, -2.205], [-6.152, 0.0, -0.312], [-3.076, 0.0, -0.312], [-4.614, 2.664, -0.312], [0.0, 0.0, -0.312], [-1.538, 2.664, -0.312], [-7.69, -0.888, 0.312], [-4.614, -0.888, 0.312], [-6.152, 1.776, 0.312], [-1.538, 4.44, 0.312], [-3.076, 1.776, 0.312], [-7.69, -0.888, 2.199], [-4.614, -0.888, 2.199], [-6.152, 1.776, 2.199], [-1.538, 4.44, 2.199], [-3.076, 1.776, 2.199], [-1.538, 0.888, 2.83], [-6.152, -1.776, 2.83], [-7.69, 0.888, 2.83], [-3.076, 3.552, 2.83], [-4.614, 0.888, 2.83], [-1.536, 0.888, 4.729], [-6.153, -1.778, 4.729], [-7.688, 0.886, 4.729], [-3.076, 3.552, 4.728], [-4.615, 0.888, 4.729], [-7.688, -0.889, 5.353], [-4.616, -0.889, 5.347], [-6.153, 1.775, 5.353], [-1.536, 4.439, 5.346], [-3.076, 1.776, 5.344], [-3.076, 1.775, 7.239], [-1.534, 4.438, 7.239], [-4.617, -0.889, 7.24], [-6.155, 1.774, 7.25], [-7.685, -0.89, 7.251], [-3.075, -0.003, 7.844], [-1.535, 2.659, 7.867], [-4.617, 2.659, 7.868], [-7.689, 2.665, 7.885], [-6.151, 0.002, 7.886], [-3.074, -0.029, 9.724], [-1.539, 2.64, 9.776], [-4.611, 2.639, 9.777], [-7.675, 2.641, 9.769], [-6.165, -0.021, 9.772], [-4.591, -0.935, 10.328], [-1.557, 4.392, 10.329], [-3.074, 1.769, 10.394], [-7.687, -0.885, 10.448], [-6.154, 1.78, 10.455], [-3.067, 0.121, 11.846], [-0.441, 0.12, 11.88], [-5.684, 0.122, 11.889], [-1.716, 4.103, 13.22], [-4.416, -1.222, 13.224], [-1.701, 1.426, 13.22], [-4.434, 1.422, 13.229], [-6.906, -1.211, 13.231], [-6.918, 1.452, 13.236], [-3.065, 0.113, 14.44], [-5.588, 2.77, 14.541], [-0.546, 2.768, 14.543], [-4.337, -1.207, 15.902], [-1.799, 1.423, 15.906], [-6.914, 1.441, 15.905], [-1.795, 4.12, 15.906], [-6.909, -1.225, 15.904], [-4.337, 1.424, 15.91], [-5.626, 0.108, 17.234], [-3.067, 2.773, 17.249], [-0.509, 0.11, 17.238], [-4.349, 1.441, 18.614], [-1.788, 4.105, 18.615], [-6.912, -1.221, 18.609], [-1.786, 1.441, 18.611], [-6.912, 1.439, 18.611], [-4.353, -1.22, 18.614], [-5.622, 2.774, 19.971], [-3.069, 0.111, 19.976], [-0.516, 2.769, 19.972], [-4.344, -1.234, 21.339], [-1.791, 1.446, 21.332], [-6.916, 1.446, 21.309], [-1.792, 4.096, 21.332], [-6.914, -1.226, 21.311], [-4.346, 1.451, 21.337]]}}], "notes_on_the_results": {"notes": ["the chemical potentials given are in the middle of the range that the two crystals allow; the search could add or remove atoms at those, as if from a reservoir, and the interface energy includes what that gained; had the two crystals been their only source, with pure elements left over, the same cells would give about 2.2 J/m², or less if those elements reacted in turn"]}, "run_times": ["structure search with the learned potential PET-MAD, 2 runs (116 to 134 atoms): 672 to 1,223 s each on 16 vCPUs (AMD EPYC).", "r²SCAN relaxation in our DFT code (134 atoms): 423 s on 16 vCPUs (Intel Xeon).", "r²SCAN single point in our DFT code (134 atoms): 432 s on 16 vCPUs (AMD EPYC)."]}